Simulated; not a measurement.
{"formula": "Gd2O3", "space_group": "R-3c", "property": "Bader charges", "method": {"name": "r²SCAN, with Bader's analysis of the density", "program": "our DFT code", "known_error": "In our tests on over 100 crystals, our DFT code's and VASP's mean charges of an element differed by 0.01 e in the median, and by about 0.3 e at most, in perchlorates, where our DFT code's match a calculation with all the electrons."}, "notes": ["A Bader charge is not an oxidation state: in a salt it's usually smaller, and in an alloy it also counts how the atoms share the space.", "Our own script averages the atoms' charges, and gives any maximum of the density on a bond between two like atoms of a non-metal or metalloid to those atoms.", "The remaining notes are on the crystal's structure and ground state.", "The gap in r²SCAN is typically 20 to 30% too narrow, by our tests.", "r²SCAN can choose the wrong magnetic order, or give one to a crystal that really has none."], "caution": "The crystal's structure or ground state is in some doubt; see the notes after the results.", "values": {"mean_charges_e": {"Gd": 2.12, "O": -1.41}, "mean_basin_volumes_Å3": {"Gd": 15.2, "O": 15.4}}, "structure": {"cell": {"a": 5.899, "c": 15.235}, "sites": [["Gd", "12c", 0, 0, 0.1406], ["O", "18e", 0.2907, 0, 0.25]], "relaxed_in": "r²SCAN", "starting_structure": "a calculated one from the Alexandria database"}, "ground_state": {"method": "r²SCAN", "program": "our DFT code", "energy_above_hull_meV_per_atom": 49, "magnetic_order": "antiferromagnetic"}, "notes_on_the_results": {"notes": ["The remaining notes are on the crystal's structure and ground state.", "The crystal lies 49 meV per atom above another structure of this formula, a measured one (COD 4004084) in space group Ia-3."]}, "run_times": {"this_property": ["Our DFT code, r²SCAN single point with Bader charges (10 atoms, 320 k-points, spin-polarised): 90 s on 4 vCPUs (AMD EPYC)."]}}